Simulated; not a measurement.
{"formula": "C16H16ClNO2S2", "space_group": "Pc", "property": "relaxed structure and formation energy", "method": {"name": "r²SCAN+rVV10", "program": "dft", "known_error": "On molecular and organic crystals with hydrogen in our tests, none with a Hubbard U, it put 14 formation energies 0.1 eV per atom below their measured enthalpies, and made volumes 5% too small, on average. Its competing phases and elements may have used any of our builds. Put on one zero, their energies agreed within 0.13 meV per atom in nine of ten, but about one magnetic run in fifty ended in another state."}, "notes": ["The hull is built from a list of measured and predicted phases of these elements, in the same method. Most of those were relaxed by a learned potential and then loosely by DFT, which in a few left the potential's cell as it was.", "The formation energy leaves out zero-point energy, which matters with so much hydrogen.", "The cohesive energy is relative to free atoms, and not to free molecules.", "An organic compound can lie far above the hull and still keep, since its bonds change only over high barriers.", "The groups are judged by their atoms' distances, and leave out bonds to metals.", "A label such as C1 counts that element's sites, in the structure's order.", "The formation energy is relative to graphite, H₂ molecules, O₂ molecules, N₂ molecules, orthorhombic S₈ and Cl₂ molecules.", "Our list of phases has no other structure of this formula, so none was compared.", "In a crystal of molecules, the gap in r²SCAN+rVV10 was typically 35 to 45% narrower than by G₀W₀ in our tests."], "values": {"formation_energy_eV_per_atom": -0.145, "energy_above_hull_meV_per_atom": 203, "cohesive_energy_eV_per_atom": 4.85, "band_gap_eV": 2.13, "gap_is_direct": false, "least_direct_gap_eV": 2.18, "density_g_per_cm3": 1.58, "volume_Å3_per_atom": 9.77, "magnetic_order": "none", "covalent_groups_of_non_metals_per_formula_unit": {"C16H16ClNO2S2": 1}, "dimensions_of_bonding": 0, "is_polar": true, "nearest_neighbours_Å": {"C–H": 1.08, "C–O": 1.21, "C–N": 1.34, "C–C": 1.36, "C–S": 1.67, "C–Cl": 1.73}, "neighbours": {"C1, C3 and C7": "2 H at 1.09 to 1.10 Å (107° apart) and 2 C at 1.52 to 1.53 Å (C–C–C 111°)", "C2, C12, C14 and C15": "1 H at 1.08 Å and 2 C at 1.36 to 1.43 Å (C–C–C 118 to 123°)", "C4": "1 O at 1.36 Å and 2 C at 1.39 and 1.41 Å", "C5 and C16": "2 H at 1.09 to 1.10 Å (108 to 109° apart), 1 N at 1.46 to 1.47 Å and 1 C at 1.52 to 1.53 Å (N–C–C 110°)", "C6 and C9": "3 C at 1.36 to 1.50 Å", "C8": "1 N at 1.34 Å and 2 S at 1.67 and 1.79 Å", "C10": "2 O at 1.21 and 1.38 Å and 1 C at 1.43 Å", "C11": "2 H at 1.09 and 1.10 Å (109° apart), 1 C at 1.50 Å and 1 S at 1.81 Å (C–C–S 116°)", "C13": "2 C at 1.38 and 1.39 Å (122° apart) and 1 Cl at 1.73 Å", "H1, H2, H3, H4, H5, H6, H7, H8, H9, H10, H11, H12, H13, H14, H15 and H16": "1 C at 1.08 to 1.10 Å", "O1": "2 C at 1.36 and 1.38 Å (122° apart)", "O2": "1 C at 1.21 Å", "N": "3 C (1 at 1.34, 1 at 1.46 and 1 at 1.47 Å)", "S1": "2 C at 1.79 and 1.81 Å (105° apart)", "S2": "1 C at 1.67 Å", "Cl": "1 C at 1.73 Å"}, "lowest_mixture_of_other_formulas": [{"formula": "C", "share_of_atoms": 0.368}, {"formula": "CH4", "space_group": "I-43m", "share_of_atoms": 0.263, "formation_energy_eV_per_atom": -0.258, "structure_is_from": "the Materials Project"}, {"formula": "H2O", "space_group": "R-3", "share_of_atoms": 0.158, "formation_energy_eV_per_atom": -1.067, "structure_is_from": "the Materials Project"}, {"formula": "NH4Cl", "space_group": "P-43m", "share_of_atoms": 0.158, "formation_energy_eV_per_atom": -0.706, "structure_is_from": "the Materials Project"}, {"formula": "S", "share_of_atoms": 0.053}], "energy_above_that_mixture_meV_per_atom": 203}, "structure": {"cell": {"a": 4.76, "b": 11.261, "c": 13.855, "beta": 90.58}, "sites": [["C", "2a", 0, -0.003, 0], ["C", "2a", -0.0109, 0.4469, 0.2372], ["C", "2a", -0.0001, 0.1342, 0.4725], ["C", "2a", 0.0576, 0.4661, 0.0665], ["C", "2a", 0.0452, 0.0718, 0.2993], ["C", "2a", 0.1302, 0.4981, 0.6607], ["C", "2a", 0.1578, 0.1532, 0.3784], ["C", "2a", 0.2266, 0.1319, 0.7875], ["C", "2a", 0.3481, 0.4101, 0.6719], ["C", "2a", 0.4184, 0.4137, 0.4972], ["C", "2a", 0.4403, 0.3671, 0.7694], ["C", "2a", 0.4825, 0.3705, 0.5921], ["C", "2a", 0.7216, 0.3291, 0.1257], ["C", "2a", 0.7877, 0.3608, 0.2205], ["C", "2a", 0.8508, 0.3819, 0.0479], ["C", "2a", 0.8929, 0.0741, 0.9168], ["H", "2a", 0.0394, 0.4709, 0.3112], ["H", "2a", 0.0947, 0.186, 0.5311], ["H", "2a", 0.1412, 0.2453, 0.3543], ["H", "2a", 0.2142, 0.0244, 0.0191], ["H", "2a", 0.1624, 0.0806, 0.2328], ["H", "2a", 0.382, 0.1349, 0.3894], ["H", "2a", 0.477, 0.4424, 0.818], ["H", "2a", 0.6327, 0.3152, 0.7639], ["H", "2a", 0.6503, 0.3061, 0.5974], ["H", "2a", 0.68, 0.3197, 0.2802], ["H", "2a", 0.6742, 0.0525, 0.8986], ["H", "2a", 0.7833, 0.1656, 0.4634], ["H", "2a", 0.7983, 0.3586, 0.9741], ["H", "2a", 0.8697, 0.0128, 0.0633], ["H", "2a", 0.8227, 0.0903, 0.2841], ["H", "2a", 0.9005, 0.1676, 0.9363], ["O", "2a", 0.1915, 0.49, 0.488], ["O", "2a", 0.5435, 0.3908, 0.4235], ["N", "2a", 0.0606, 0.0524, 0.8306], ["S", "2a", 0.1865, 0.2788, 0.8345], ["S", "2a", 0.4536, 0.1007, 0.7002], ["Cl", "2a", 0.4746, 0.219, 0.1054]], "relaxed_in": "r²SCAN+rVV10", "before_relaxation": {"source": "a measured one from the Crystallography Open Database", "space_group": "Pc", "cell": {"a": 4.943, "b": 11.501, "c": 14.001, "beta": 90.27}, "sites": [["C", "2a", 0, 0.001, 0], ["C", "2a", 0.0042, 0.454, 0.2435], ["C", "2a", 0.0064, 0.1274, 0.4743], ["C", "2a", 0.0713, 0.4666, 0.0755], ["C", "2a", 0.0725, 0.0697, 0.303], ["C", "2a", 0.1425, 0.4952, 0.6673], ["C", "2a", 0.171, 0.146, 0.3839], ["C", "2a", 0.2373, 0.1313, 0.7901], ["C", "2a", 0.3522, 0.4077, 0.6767], ["C", "2a", 0.416, 0.4155, 0.5031], ["C", "2a", 0.4385, 0.362, 0.7728], ["C", "2a", 0.4825, 0.3712, 0.5977], ["C", "2a", 0.7491, 0.3343, 0.1354], ["C", "2a", 0.8098, 0.3691, 0.228], ["C", "2a", 0.8783, 0.3832, 0.058], ["C", "2a", 0.9096, 0.0754, 0.9165], ["H", "2a", 0.0431, 0.4775, 0.3057], ["H", "2a", 0.0862, 0.1713, 0.5265], ["H", "2a", 0.1584, 0.2269, 0.3647], ["H", "2a", 0.1791, 0.0253, 0.0204], ["H", "2a", 0.1871, 0.0802, 0.2476], ["H", "2a", 0.3597, 0.1288, 0.397], ["H", "2a", 0.4867, 0.4276, 0.8131], ["H", "2a", 0.6, 0.3153, 0.7645], ["H", "2a", 0.619, 0.3161, 0.604], ["H", "2a", 0.7204, 0.3356, 0.2794], ["H", "2a", 0.7228, 0.0577, 0.9007], ["H", "2a", 0.8232, 0.1554, 0.4644], ["H", "2a", 0.8362, 0.3604, 0.996], ["H", "2a", 0.8774, 0.0127, 0.0531], ["H", "2a", 0.8892, 0.0913, 0.2854], ["H", "2a", 0.9203, 0.1569, 0.9341], ["O", "2a", 0.2048, 0.4922, 0.4958], ["O", "2a", 0.534, 0.3931, 0.4307], ["N", "2a", 0.0794, 0.0538, 0.8339], ["S", "2a", 0.189, 0.2756, 0.8345], ["S", "2a", 0.4585, 0.1014, 0.7053], ["Cl", "2a", 0.5084, 0.2274, 0.1168]]}}, "measured": ["Measured at an unlisted temperature: a = 4.943 Å, b = 11.501 Å, c = 14.001 Å and β = 90.27° (Kumar et al., Acta Crystallographica E, 2012; COD 2233934). The relaxed volume is 6.7% smaller. In the measured cell, the relaxed fractional coordinates put every atom but H within 0.17 Å of its measured place, and every H within 0.28 Å. A measured place of H is often rough, above all where it was found with X-rays, which hardly see H and put it too near the atom that it is bonded to."], "notes_on_the_results": {"notes": ["DFT reaches this structure both by itself and after a learned potential has taken the relaxation's first steps. No distortion of lower symmetry was looked for, except any that an order of spins or orbitals brings, so the crystal may be unstable against one.", "Its volume ends 7% smaller than in the measured structure from which it began. The calculation leaves out thermal and zero-point expansion.", "The strongest bonds, judged by their lengths, form separate C₁₆H₁₆O₂NS₂Cl groups, and the shortest contact between those is H–H at 2.19 Å. Between atoms other than H it is C–O at 3.07 Å.", "No moments survive from a start with parallel spins.", "The band gap is indirect, from the zone-boundary point k = (0, 0.5, 0) to the zone-boundary point k = (0.5, 0, 0). The least direct gap lies at the zone-boundary point k = (0.5, 0, 0). Here k is in the reciprocal axes of the conventional cell."]}, "run_times": {"relaxation_and_ground_state": ["The learned potential PET-MAD, first guess at the structure, which DFT may not use (76 atoms): 52 s on 4 vCPUs (Intel Xeon).", "r²SCAN+rVV10 single point, 2 runs (76 atoms, 12 k-points, spin-polarised): 23 to 33 s each on 16 vCPUs (AMD EPYC).", "r²SCAN+rVV10 relaxation, 4 runs (76 atoms): from 16 s (12 k-points, 2 steps) to 68 s (12 k-points, 14 steps) on 16 vCPUs, summing to 2.6 min.", "r²SCAN+rVV10 single point with band energies, 3 runs (76 atoms, 12 k-points): from 35 s (bands at 40 k-points) to 52 s (bands at 56 k-points) on 16 vCPUs (AMD EPYC), summing to 2.1 min.", "Together these used 93 vCPU-minutes."]}}